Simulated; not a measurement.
{"film": "Mo3Si", "face": "Mo₃Si(110)", "precursor": "MoO2Cl2", "co_reactants": ["SiHCl3", "H2"], "about": "A calculated cycle of thermal atomic layer deposition (ALD), in growth on one face of the film itself, so it says nothing of nucleation on another material. Its values are calculated, and use a measurement only where they say so. The precursor and the process may never have been tried, and volatility wasn't calculated. * marks an adsorbed species, (g) a gas and (s) a solid. Formulas show which atoms are joined, and no multiple bonds.", "caveat": "In rev-vdW-DF2's tests of this slab with Cl, CO and an adatom, a finer k-mesh than the energies' moved an energy of adsorption by up to 0.008 eV (0.5%), a wider cell (where the site was the same) by 0.005 eV (0.3%), and more held layers by 0.05 eV (3.1%), where the percentages are of those energies' mean size.", "series": ["Thermal ALD on Mo₃Si(110) with SiHCl3 and then H2, in which the metal's precursor changes", "Thermal ALD on Mo₃Si(110) from MoO2Cl2, in which the co-reactant changes", "Thermal ALD from MoO2Cl2 and SiHCl3 and then H2, in which the film or its face changes"], "conditions": "MoO2Cl2 at 10 Pa for 2 s, then SiHCl3 at 100 Pa for 10 s, then H2 at 100 Pa for 10 s, each followed by 5 s in vacuum.", "method": {"slab": "The slab was cut from the crystal at rev-vdW-DF2's lattice (a = 4.891 Å), and is 6.7 Å thick, with its lowest 44% of atoms held and Si outermost. In rev-vdW-DF2 it had the lowest surface energy of 15 endings of 5 low-index faces that aren't polar, each in its smallest cell, at chemical potentials midway between those of the film's equilibria with its two neighbouring solids.", "dft": "Plane-wave PAW DFT in our DFT code. Each adsorbed fragment and each step was calculated alone on a slab about 11 to 14 Å wide. Learned potentials proposed poses and paths, and rev-vdW-DF2 gave the structures and the adsorbates' harmonic vibrations. r²SCAN+rVV10, optB88-vdW and RPBE are single points on those. optB88-vdW is close kin to rev-vdW-DF2, so their agreement shows little. RPBE has no dispersion, and can leave a molecule unbound on those structures, which acts as a false barrier to its landing, so its kinetics means little for bulky precursors.", "network": "The steps were listed by rule: the loss of each ligand, the scissions of small fragments, chosen transfers of H and of ligands, and the ways to volatile products. A step outside that list may be faster. A metal complex or silane that any of our cycles doses is taken only in the pose in which it lands, even where a step makes it on the face. Some have a form that is lower by 0.2 to about 2 eV, so such a step can be far too slow.", "rates": "Harmonic transition-state theory, on the adsorbates' own modes less a saddle's lowest, with those under 50 cm⁻¹ raised to that, and ideal gases with their full entropy. There's no tunnelling, and equivalent paths count once. Diffusion and a molecule's landing in its adsorbed state are assumed to have no barrier. An atom joins or leaves a solid, with no barrier, as a bare adatom. On a flat face a lone one usually lies well above the solid, so the last ligand may leave more easily at a real step or island. A metal atom can also do so with one of the face's O, as at a kink, and in a further run with one halogen. Either can give etching, which may or may not be real. Where DFT's layers of a compound film's own elements, or of Al or Zn, gather into islands, atoms also pass straight between those and the solids, which can speed etching as well as growth, though a step's values are a lone adatom's. Other atoms first have to leave theirs.", "simulation": "Our own mean-field rate equations, with 15 sites a nm² and nothing fitted to measurements, ran from the clean face for up to 100 cycles. Residues can go on building up for thousands, so even a growth that isn't marked as still changing may later fall, or stop. By-products never return, one with a metal, Si or B but no C or H leaves no faster than its vapour pressure in that functional allows (where it isn't also a reactant, and the calculated solids and 100 Pa of O2 can make it up; RPBE's is often many powers of ten above the others', and can give false etching), and the face keeps its structure. In a cycle, residues stay on top and block the face, and a solid that their chemical potentials favour is only noted. The precursor was also run by itself, on the steps that all its cycles on this face share, and once more with its metal's carbides, nitrides, oxides and phosphides free to grow and one atomic layer of the film within reach. Any carbon of its own can also become graphite, with no barrier, in a third such run, and in no other. In those three its own O, and its N except on a nitride, are crowded as its other fragments are. No other solid has a surface of its own, so the model can miss the growth of an oxide that ends a real window. The cycles ended sooner only where they repeated exactly, or were very slow to integrate. Any others are marked as still changing if their deposit varied by over 5% plus 0.005 atoms a nm² in the last 30, unless they swing. A swing's mean can depend on the time steps. The metal and each calculated compound of the film's two elements can grow, with no barrier to nucleation or to mixing, though a bare metal atom reaches a compound only through its pure solid, and one atomic layer of the earlier film can react in each cycle, or in the whole of a reactant's run by itself. Many windows rest on that depth. Si or B that nothing takes up stays adsorbed, so its dose limits itself by assumption. Bare foreign adatoms that are under 1e-20 a site name no solid, unless the face also holds islands of them, or bare carbon chains.", "crowding": "A fragment's binding weakens as in DFT's layers of it, or of one with the same two or more atoms other than H, and steeply beyond the densest, which a small cell can make too sharp for a large ligand. Any other, and NH3, is raised by the layer's spreading pressure times its van der Waals footprint, and if it's volatile by at most its binding. Any attraction in DFT's layers is left out, unless single atoms gather into islands. A gas with a calculated vapour pressure counts as volatile above 1e-4 Pa, a sharp switch that can itself start or stop the growth. Only this cycle's own layers lend their curves, so another cycle on this face may crowd the same fragment differently. A molecule that may lie on top of the layer takes almost no room, so one that evaporates slowly can pile up past a layer. A metal complex's saddle is raised as its reactants are, and any other by the mean of its two sides. There are no hydrogen bonds between unlike species, so NH3 and H2O are hindered too much. In 5678 of our rev-vdW-DF2 calculations of a fragment or a saddle in a layer of another, made after this rule was chosen, the mean rise was 0.52 eV, and 0.80 eV by this rule, whose mean error was 0.50 eV (77% of the rises' mean size). 40% of those layers were of O, CO, Cl or F, and 75% on pure metals. A full layer can jam, since a step's products need their whole size in it, which can give a false lack of growth. Growth can be very sensitive to those sizes: making one residue 7% smaller cut one cycle's a hundredfold, and giving fragments that differ only in H their own sizes, in place of one, moved some onsets by over 200 K, in several functionals alike. The model also assumes that H crowds only H, that bare metal atoms crowd only each other, that a co-reactant's own O, N, halogen, Si, B, Al or Zn species crowd only each other (but for O beside a halide or oxide precursor), and that all the rest crowd each other. In DFT's layers those groups do crowd each other. The assumption stands in for a real layer's defects and for reactions on top of it, so the groups' amounts can add up to more than a real face holds. One further run has a single group."}, "checks_against_measurements": ["This model missed our pass mark against published processes (70% of each outcome right, and temperatures within 50 K, better than guessing their median and 75% in order). So did an earlier version, whose cases guided its changes. It ran at its own doses, on flat faces, and is fitted to no case, but wasn't built blind to any. Growth counted, self-limited or not, at any temperature that the paper tried, unless one foreign solid stayed favoured. The figures are rev-vdW-DF2's. Its new cases are too few for a pass. Of 6 processes that grew the metal, it grew it in 3, but all of those are just old cases with one more dose. In 6 that grew an oxide or a nitride, it grew no metal, but nothing else either. For 7 precursors, its temperatures of decomposition were a mean 219 K from the published ones (42% of the absolute temperature; +162 K with its sign), or 120 K (23%; +40 K) if their carbon can become graphite, against 85 K for guessing their median. Many of the published ones are only upper bounds, and one is disputed. On the old cases, which are no test of the changes, it grew the metal in 19 of the 24 that did (RPBE in 4, and rev-vdW-DF2 in 2 if every adsorbate crowds every other), and wrongly in 3 of the 11 that didn't. It was off by 78 K (16%; +58 K) in 18 lowest reported temperatures of growth, against 47 K for guessing, and by 267 K (50%; +255 K) in 8 of decomposition, or 126 K (24%; +37 K) with graphite, against 86 K. Temperatures outside 50 to 650 °C count as those ends, and without graphite 9 of the 15 precursors didn't decompose below 650 °C. Most of the processes that grew the metal burn the ligands of Ru, Rh or Ir, and none confirms the model's growth from a chloride, or of a silicide or an aluminide.", "Against the tabulated enthalpies of 26 whole reactions of 12 precursors (halides, carbonyls and RuO₄), for each molecule of precursor, the mean absolute error was 1.57 eV (47% of the mean size) in rev-vdW-DF2, 1.59 (47%) in r²SCAN+rVV10, 1.94 (57%) in optB88-vdW and 1.76 (52%) in RPBE. Every one was too far uphill in every method, so the methods' spread doesn't show this error. VASP repeated three of them in all but RPBE, and was a further 0.05 to 0.36 eV uphill (2% to 13% of the error). In rev-vdW-DF2, 93 differences between them of over 0.3 eV (5.1 on average) were 15% off, and 95% had the right sign. So rev-vdW-DF2 missed our pass mark (0.5 eV and 15%). For 3 that burn two precursors' ligands, the mean absolute error was 5.53 eV (8.9% of the mean size) in rev-vdW-DF2, 4.46 (7.1%) in r²SCAN+rVV10, 5.67 (9.1%) in optB88-vdW and 4.88 (7.8%) in RPBE. So rev-vdW-DF2 missed our pass mark (the same).", "Against 15 barriers of small molecules on Ru, Rh, Ir and NiAl, derived from measurements (three are those of functionals that match molecular beams, one of them RPBE), the mean absolute error was 0.41 eV (46% of the mean size) in rev-vdW-DF2, 0.50 (55%) in r²SCAN+rVV10, 0.35 (39%) in optB88-vdW and 0.16 (18%) in RPBE. On average rev-vdW-DF2 put the 7 from the gas 0.56 eV (77%) too low, the 5 splittings on the surface 0.29 eV (31%) too low and the 3 recombinations 0.28 eV (22%) too high. In rev-vdW-DF2, 29 differences between them of over 0.2 eV (0.87 on average) were 58% off, and 86% had the right sign. So rev-vdW-DF2 missed our pass mark (0.2 eV and 25%, with differences under 50% off and 85% right in sign). RPBE met it. Trends between faces are barely tested. No measured case had a halogen, a precursor or a large ligand, or was on Mo or a silicide.", "Against 9 binding energies of H, O and small molecules on Ru, Rh and Ir, derived from measurements, the mean absolute error was 0.33 eV (29% of the mean size) in rev-vdW-DF2, 0.49 (43%) in r²SCAN+rVV10, 0.33 (29%) in optB88-vdW and 0.29 (25%) in RPBE. In rev-vdW-DF2, all of them were too strong. RPBE's error is mostly that of NH₃ and two alkanes, which it binds too weakly or not at all. In rev-vdW-DF2, 7 differences between them of over 0.2 eV (0.61 on average) were 25% off, and 100% had the right sign. So rev-vdW-DF2 missed our pass mark (0.2 eV and 25%, with differences under 50% off and 85% right in sign). Trends between faces are barely tested. No measured case had a halogen, a precursor or a large ligand, or was on Mo or a compound."], "this_network": {"fragments": 48, "steps": {"with a saddle": 71, "with no saddle on their lowest proposed path": 4, "with an estimated top": 2, "dropped, since a fragment of theirs falls apart by itself": 1}, "layers": 9}, "how_steps_are_given": "Each functional's list is the reaction energy and the barrier (electronic, in eV), and log10 of the rate constant per second at 200, 300 and 400 °C. All are for the bare face, and count from reactants that lie apart, so crowding changes them. A rate is the constant times each reactant's coverage, and a landing's is for one site at its dose's pressure. The bonds and the prefactor are rev-vdW-DF2's, and the prefactor goes with the electronic barrier at 300 °C. The lists of fastest steps rank only scissions, chosen transfers and desorption, and not additions or most other reverse steps, which may be faster.", "cycle": {"simulation": "rev-vdW-DF2's at 300 °C", "outcome": "self-limited growth, off the film's composition, with solid SiO2 favoured; a dose converts or removes nearly all of the main solid within reach, so the amounts may depend on that assumed depth", "its mean cycle's balance for each Mo atom, to two figures, without traces but with side reactions, which an endless supply of gas can make huge": "1.3 MoO2Cl2(g) + 27 SiHCl3(g) → 0.15 Mo5Si3(s) + 0.053 Mo3Si(s) + 0.11 MoSi2(s) + 0.27 MoOCl3(g) + 14 SiCl4(g) + 0.59 SiCl3OH(g) + 12 SiCl2(g) + 11 H2(g) + 1.6 HCl(g) + 1.7 H2O(g)", "route": "One closed route along that cycle's net flows, for one unit of Mo5Si3. Others run beside it, so its net reaction needn't be the balance. On balance this route takes up no H2.", "net": {"reaction": "5 MoO2Cl2(g) + 22 SiHCl3(g) → Mo5Si3(s) + 19 SiCl4(g) + H2(g) + 10 H2O(g)", "electronic energy, and free energy at 200, 300 and 400 °C with each gas at 1 bar, in eV": {"rev-vdW-DF2": [-7.88, -6.36, -6.33, -6.29], "r²SCAN+rVV10": [-9.58, -8.06, -8.03, -7.99], "optB88-vdW": [-5.77, -4.25, -4.22, -4.18], "RPBE": [-4.52, -3.0, -2.97, -2.93]}, "agreement": "The functionals agree on the sign at 300 °C, where they differ by up to 5.06 eV, or 94% of its mean size.", "by_other_methods": {"about": "Enthalpy at 298 K, partly from measurement. The gases and the solid's free atoms are in each method, in Gaussians, with rev-vdW-DF2's vibrations. The atoms condense by their elements' measured enthalpies of sublimation (CRC Handbook, 2000), and a compound forms from its elements in rev-vdW-DF2. It has no spin–orbit coupling, whose lowering of a heavy atom would put deposition further downhill. No rate or simulation uses it. Against the tabulated enthalpies of 12 reductions of gaseous halides and oxides by H₂, the mean absolute error was 0.46 eV (20% of the mean size) in ωB97M-V, 0.55 (23%) in ωB97M(2) and 0.35 (15%) in CCSD(T). So ωB97M-V missed our pass mark (0.5 eV and 15%). On the 26 reactions by which the slabs' methods were checked, the mean absolute error was 0.72 eV (21% of the mean size) in ωB97M-V, 0.85 (25%) in ωB97M(2) and 0.32 (9.4%) in CCSD(T). On the 3 that burn ligands, the mean absolute error was 1.68 eV (2.7% of the mean size) in ωB97M-V, 1.68 (2.7%) in ωB97M(2) and 0.32 (2.1%) in CCSD(T) (on the 1 that gave a value). No scored case had Rh or Ir.", "enthalpy_at_25_°C_eV": {"CCSD(T)": -14.36, "ωB97M-V": -16.81, "ωB97M(2)": -11.68}}}, "doses": [{"dose": "MoO2Cl2", "sum": "15/4 Mo5Si3(s) + 5 MoO2Cl2(g) → 95/12 Mo3Si(s) + 10/3 SiCl3* + 10 O*", "steps": [{"step": "MoO2Cl2(g) → MoO2Cl2*", "times": "5", "rev-vdW-DF2": [-2.97, 0.0, 3.8, 3.7, 3.7], "r²SCAN+rVV10": [-3.19, 0.0, 3.8, 3.7, 3.7], "optB88-vdW": [-2.95, 0.0, 3.8, 3.7, 3.7], "RPBE": [-0.97, 0.0, 3.8, 3.7, 3.7]}, {"step": "MoO2Cl2* → MoO2Cl* + Cl*", "times": "5", "rev-vdW-DF2": [-0.13, 0.3, 9.6, 10.2, 10.6], "r²SCAN+rVV10": [-0.15, 0.3, 9.7, 10.2, 10.6], "optB88-vdW": [-0.12, 0.32, 9.4, 10.0, 10.5], "RPBE": [-0.59, 0.0, 12.9, 12.9, 12.9], "bonds_at_the_saddle": "Mo–Cl 3.25 Å", "log10_prefactor": 12.8}, {"step": "MoO2Cl* → MoO2* + Cl*", "times": "5", "rev-vdW-DF2": [-0.09, 0.36, 9.1, 9.8, 10.2], "r²SCAN+rVV10": [0.0, 0.44, 8.3, 9.1, 9.6], "optB88-vdW": [-0.08, 0.35, 9.2, 9.8, 10.3], "RPBE": [-0.13, 0.45, 8.1, 8.9, 9.5], "bonds_at_the_saddle": "Mo–Cl 3.69 Å", "log10_prefactor": 12.9}, {"step": "MoO2* → MoO* + O*", "times": "5", "rev-vdW-DF2": [0.81, 1.22, 0.1, 2.4, 3.9], "r²SCAN+rVV10": [0.9, 1.28, -0.5, 1.9, 3.5], "optB88-vdW": [0.82, 1.21, 0.2, 2.4, 4.0], "RPBE": [0.94, 1.32, -1.0, 1.4, 3.1], "bonds_at_the_saddle": "Mo–O 2.89 Å", "log10_prefactor": 13.1}, {"step": "MoO* → Mo(s) + O*, as at a kink, with no saddle by assumption", "times": "5", "reaction_energy_eV": {"rev-vdW-DF2": -0.57, "r²SCAN+rVV10": -0.6, "optB88-vdW": -0.57, "RPBE": -0.37}}, {"step": "SiCl2* + Cl* → SiCl3*", "times": "10/3", "rev-vdW-DF2": [-0.09, 0.25, 10.3, 10.8, 11.1], "r²SCAN+rVV10": [-0.09, 0.33, 9.4, 10.0, 10.5], "optB88-vdW": [-0.14, 0.22, 10.6, 11.0, 11.3], "RPBE": [-0.15, 0.29, 9.8, 10.4, 10.8], "bonds_at_the_saddle": "Si–Cl 3.01 Å", "log10_prefactor": 12.9}, {"step": "3/4 Mo5Si3(s) → 5/4 Mo3Si(s) + Si*", "times": "19/3", "reaction_energy_eV": {"rev-vdW-DF2": 0.36, "r²SCAN+rVV10": 0.43, "optB88-vdW": 0.37, "RPBE": 0.46}}, {"step": "5/3 Mo(s) + Si* → 1/3 Mo5Si3(s)", "times": "3", "reaction_energy_eV": {"rev-vdW-DF2": -0.64, "r²SCAN+rVV10": -0.76, "optB88-vdW": -0.61, "RPBE": -0.73}}, {"step": "Cl* + Si* → SiCl*", "times": "10/3", "rev-vdW-DF2": [0.14, 0.37, 8.5, 9.2, 9.6], "r²SCAN+rVV10": [0.07, 0.43, 7.8, 8.7, 9.2], "optB88-vdW": [0.07, 0.35, 8.7, 9.4, 9.8], "RPBE": [-0.12, 0.26, 9.6, 10.1, 10.5], "bonds_at_the_saddle": "Si–Cl 2.30 Å", "log10_prefactor": 12.5}, {"step": "SiCl* + Cl* → SiCl2*", "times": "10/3", "rev-vdW-DF2": [-0.01, 0.41, 8.0, 8.8, 9.3], "r²SCAN+rVV10": [0.02, 0.48, 7.3, 8.2, 8.8], "optB88-vdW": [-0.05, 0.39, 8.2, 9.0, 9.5], "RPBE": [0.03, 0.33, 8.8, 9.5, 9.9], "bonds_at_the_saddle": "Cl–Si 2.25 Å", "log10_prefactor": 12.4}]}, {"dose": "SiHCl3", "sum": "95/12 Mo3Si(s) + 22 SiHCl3(g) + 10/3 SiCl3* → 19/4 Mo5Si3(s) + 19 SiCl4(g) + 11 H2(g)", "steps": [{"step": "SiHCl3(g) → SiHCl3*", "times": "22", "rev-vdW-DF2": [-0.49, 0.0, 4.8, 4.8, 4.8], "r²SCAN+rVV10": [-0.52, 0.0, 4.8, 4.8, 4.8], "optB88-vdW": [-0.56, 0.0, 4.8, 4.8, 4.8], "RPBE": [0.21, 0.21, -0.8, -0.2, 0.3]}, {"step": "SiHCl3* → SiCl3* + H*", "times": "22", "rev-vdW-DF2": [-0.91, 0.0, 12.1, 12.1, 12.1], "r²SCAN+rVV10": [-0.84, 0.0, 12.2, 12.2, 12.2], "optB88-vdW": [-0.79, 0.02, 11.9, 11.9, 11.9], "RPBE": [-0.56, 0.09, 11.1, 11.3, 11.4], "bonds_at_the_saddle": "Si–H 1.53 Å", "log10_prefactor": 12.1}, {"step": "SiCl3* → SiCl2* + Cl*", "times": "19/3", "rev-vdW-DF2": [0.09, 0.33, 9.5, 10.1, 10.6], "r²SCAN+rVV10": [0.09, 0.42, 8.7, 9.4, 10.0], "optB88-vdW": [0.14, 0.35, 9.3, 10.0, 10.4], "RPBE": [0.15, 0.45, 8.3, 9.2, 9.7], "bonds_at_the_saddle": "Si–Cl 3.01 Å", "log10_prefactor": 13.1}, {"step": "SiCl2* → SiCl* + Cl*", "times": "19/3", "rev-vdW-DF2": [0.01, 0.42, 8.3, 9.1, 9.6], "r²SCAN+rVV10": [-0.02, 0.46, 7.8, 8.7, 9.3], "optB88-vdW": [0.05, 0.44, 8.1, 8.9, 9.5], "RPBE": [-0.03, 0.31, 9.5, 10.0, 10.4], "bonds_at_the_saddle": "Cl–Si 2.25 Å", "log10_prefactor": 12.7}, {"step": "SiCl* → Cl* + Si*", "times": "19/3", "rev-vdW-DF2": [-0.14, 0.24, 10.0, 10.4, 10.7], "r²SCAN+rVV10": [-0.07, 0.36, 8.7, 9.3, 9.8], "optB88-vdW": [-0.07, 0.27, 9.6, 10.1, 10.5], "RPBE": [0.12, 0.39, 8.4, 9.1, 9.6], "bonds_at_the_saddle": "Si–Cl 2.30 Å", "log10_prefactor": 12.5}, {"step": "SiCl3* + Cl* → SiCl4*", "times": "19", "note": "Its top is the highest of several saddles.", "rev-vdW-DF2": [1.21, 1.47, -3.3, -0.5, 1.4], "r²SCAN+rVV10": [1.04, 1.39, -2.5, 0.1, 2.0], "optB88-vdW": [1.14, 1.47, -3.3, -0.5, 1.4], "RPBE": [0.78, 1.41, -2.6, 0.0, 1.9], "bonds_at_the_saddle": "Si–Cl 2.14 Å", "log10_prefactor": 12.4}, {"step": "SiCl4* → SiCl4(g)", "times": "19", "rev-vdW-DF2": [0.43, 0.43, 11.7, 12.3, 12.7], "r²SCAN+rVV10": [0.47, 0.47, 11.3, 11.9, 12.4], "optB88-vdW": [0.54, 0.54, 10.6, 11.3, 11.9], "RPBE": [-0.3, 0.0, 13.0, 13.1, 13.1], "log10_prefactor": 16.1}, {"step": "5/4 Mo3Si(s) + Si* → 3/4 Mo5Si3(s)", "times": "19/3", "reaction_energy_eV": {"rev-vdW-DF2": -0.36, "r²SCAN+rVV10": -0.43, "optB88-vdW": -0.37, "RPBE": -0.46}}, {"step": "2 H* → H2*", "times": "11", "rev-vdW-DF2": [-0.2, 0.04, 13.0, 13.1, 13.1], "r²SCAN+rVV10": [-0.16, 0.1, 13.0, 13.1, 13.1], "optB88-vdW": [-0.27, 0.0, 13.0, 13.1, 13.1], "RPBE": [-0.3, 0.0, 13.0, 13.1, 13.1], "bonds_at_the_saddle": "H–H 1.39 Å", "log10_prefactor": 13.4}, {"step": "H2* → H2(g)", "times": "11", "rev-vdW-DF2": [0.38, 0.38, 11.6, 12.2, 12.5], "r²SCAN+rVV10": [0.45, 0.45, 10.9, 11.5, 12.0], "optB88-vdW": [0.32, 0.32, 12.2, 12.6, 12.9], "RPBE": [0.16, 0.16, 13.0, 13.1, 13.1], "log10_prefactor": 15.5}]}, {"dose": "H2", "sum": "10 H2(g) + 10 O* → 10 H2O(g)", "steps": [{"step": "H2(g) → H2*", "times": "10", "rev-vdW-DF2": [-0.38, 0.0, 5.8, 5.7, 5.7], "r²SCAN+rVV10": [-0.45, 0.0, 5.8, 5.7, 5.7], "optB88-vdW": [-0.32, 0.0, 5.8, 5.7, 5.7], "RPBE": [-0.16, 0.0, 4.8, 4.7, 4.7]}, {"step": "H2* + O* → OH* + H*", "times": "10", "rev-vdW-DF2": [0.16, 0.51, 7.7, 8.6, 9.2], "r²SCAN+rVV10": [0.08, 0.5, 7.8, 8.6, 9.2], "optB88-vdW": [0.2, 0.52, 7.6, 8.5, 9.1], "RPBE": [-0.05, 0.49, 7.9, 8.7, 9.3], "bonds_at_the_saddle": "H–H 0.95 Å, H–O 1.37 Å", "log10_prefactor": 13.0}, {"step": "2 OH* → H2O* + O*", "times": "10", "rev-vdW-DF2": [0.32, 0.32, 8.4, 9.1, 9.6], "r²SCAN+rVV10": [0.36, 0.36, 8.0, 8.7, 9.3], "optB88-vdW": [0.35, 0.35, 8.1, 8.8, 9.4], "RPBE": [0.6, 0.6, 5.4, 6.6, 7.5], "bonds_at_the_saddle": "O–H 1.22 Å, H–O 1.22 Å", "log10_prefactor": 11.9}, {"step": "H2O* → H2O(g)", "times": "10", "rev-vdW-DF2": [0.6, 0.6, 9.9, 10.8, 11.4], "r²SCAN+rVV10": [0.7, 0.7, 8.9, 10.0, 10.7], "optB88-vdW": [0.6, 0.6, 9.8, 10.8, 11.4], "RPBE": [0.2, 0.2, 13.0, 13.1, 13.1], "log10_prefactor": 16.1}, {"step": "H* + O* → OH*", "times": "10", "rev-vdW-DF2": [-0.04, 0.97, 3.9, 5.6, 6.8], "r²SCAN+rVV10": [-0.08, 1.03, 3.3, 5.1, 6.4], "optB88-vdW": [-0.07, 0.99, 3.7, 5.5, 6.7], "RPBE": [-0.34, 0.9, 4.6, 6.2, 7.3], "bonds_at_the_saddle": "O–H 1.38 Å", "log10_prefactor": 14.1}]}]}, "competing_reactions": {"fastest_steps_of_each_reactant_and_ligand": {"MoO2Cl2*": [{"step": "MoO2Cl2* → MoO2Cl* + Cl*", "values": "as above"}, {"step": "MoO2Cl2* → MoOCl2* + O*", "rev-vdW-DF2": [0.03, 0.72, 5.9, 7.2, 8.2], "r²SCAN+rVV10": [0.09, 0.72, 5.9, 7.3, 8.2], "optB88-vdW": [0.02, 0.7, 6.1, 7.4, 8.3], "RPBE": [-0.2, 0.55, 7.7, 8.7, 9.5], "bonds_at_the_saddle": "Mo–O 2.71 Å", "log10_prefactor": 13.6}, {"step": "MoO2Cl2* + Si* → MoO2Cl* + SiCl*", "rev-vdW-DF2": [0.01, 0.83, 3.7, 5.2, 6.3], "r²SCAN+rVV10": [-0.08, 0.79, 4.1, 5.6, 6.6], "optB88-vdW": [-0.04, 0.82, 3.7, 5.3, 6.3], "RPBE": [-0.71, 0.68, 5.3, 6.6, 7.5], "bonds_at_the_saddle": "Mo–Cl 3.60 Å, Cl–Si 2.19 Å", "log10_prefactor": 12.5}, {"step": "MoO2Cl2* → MoO2Cl2(g)", "rev-vdW-DF2": [2.97, 2.97, -12.4, -7.0, -3.3], "r²SCAN+rVV10": [3.19, 3.19, -14.7, -8.9, -4.9], "optB88-vdW": [2.95, 2.95, -12.2, -6.9, -3.2], "RPBE": [0.97, 0.97, 8.9, 10.6, 11.7], "log10_prefactor": 19.1}], "SiHCl3*": [{"step": "SiHCl3* → SiCl3* + H*", "values": "as above"}, {"step": "SiHCl3* → SiHCl2* + Cl*", "note": "Its top is the highest of several saddles.", "rev-vdW-DF2": [-1.01, 0.01, 12.0, 12.0, 12.0], "r²SCAN+rVV10": [-0.93, 0.0, 12.0, 12.0, 12.0], "optB88-vdW": [-0.89, 0.02, 11.8, 11.8, 11.9], "RPBE": [-0.76, 0.08, 11.1, 11.3, 11.4], "bonds_at_the_saddle": "Si–Cl 2.04 Å", "log10_prefactor": 12.0}, {"step": "SiHCl3* → SiHCl3(g)", "rev-vdW-DF2": [0.49, 0.49, 11.2, 12.0, 12.5], "r²SCAN+rVV10": [0.52, 0.52, 10.9, 11.7, 12.2], "optB88-vdW": [0.56, 0.56, 10.5, 11.3, 11.9], "RPBE": [-0.21, 0.0, 13.0, 13.1, 13.1], "log10_prefactor": 16.2}], "H2*": [{"step": "H2* → H2(g)", "values": "as above"}, {"step": "H2* → 2 H*", "rev-vdW-DF2": [0.2, 0.24, 10.7, 11.1, 11.3], "r²SCAN+rVV10": [0.16, 0.26, 11.1, 11.4, 11.6], "optB88-vdW": [0.27, 0.27, 9.9, 10.4, 10.7], "RPBE": [0.3, 0.3, 9.7, 10.2, 10.6], "bonds_at_the_saddle": "H–H 1.39 Å", "log10_prefactor": 13.2}, {"step": "H2* + O* → OH* + H*", "values": "as above"}]}, "the_precursor_alone": {"about": "One dose and purge of the precursor on the clean face at 400 °C, in rev-vdW-DF2's simulation.", "gases_given_off_less_taken_up_per_nm2": {"MoO2Cl2(g)": -10, "MoOCl3(g)": 5.8, "SiCl4(g)": 0.6, "MoCl4(g)": 0.014}, "left_on_each_nm2": {"O*": 14, "SiO*": 0.17}, "one_of_its_routes": "MoO2Cl2(g) → 1/3 Mo(s) + 2/3 MoOCl3(g) + 4/3 O*", "steps": [{"step": "MoO2Cl2(g) → MoO2Cl2*", "values": "as above"}, {"step": "MoO2Cl2* → MoO2Cl* + Cl*", "values": "as above"}, {"step": "MoO2Cl* → MoOCl* + O*", "rev-vdW-DF2": [0.12, 0.81, 4.6, 6.1, 7.1], "r²SCAN+rVV10": [0.15, 0.85, 4.2, 5.7, 6.8], "optB88-vdW": [0.12, 0.8, 4.7, 6.2, 7.2], "RPBE": [0.18, 0.99, 2.6, 4.4, 5.7], "bonds_at_the_saddle": "Mo–O 2.42 Å", "log10_prefactor": 13.2}, {"step": "MoOCl* → MoO* + Cl*", "times": "1/3", "rev-vdW-DF2": [0.6, 3.1, 4.7, 5.9], "r²SCAN+rVV10": [0.75, 0.97, 2.0, 3.8, 5.1], "optB88-vdW": [0.62, 0.89, 2.9, 4.6, 5.7], "RPBE": [0.63, 1.02, 1.5, 3.4, 4.7], "bonds_at_the_saddle": "Mo–Cl 3.73 Å", "log10_prefactor": 12.4}, {"step": "MoOCl* + Cl* → MoOCl2*", "times": "2/3", "rev-vdW-DF2": [0.03, 0.17, 10.4, 10.7, 10.9], "r²SCAN+rVV10": [0.09, 0.21, 9.9, 10.3, 10.6], "optB88-vdW": [0.02, 0.16, 10.5, 10.8, 11.0], "RPBE": [0.2, 0.41, 7.8, 8.5, 9.1], "bonds_at_the_saddle": "Mo–Cl 2.75 Å", "log10_prefactor": 12.2}, {"step": "MoOCl2* + Cl* → MoOCl3*", "times": "2/3", "rev-vdW-DF2": [0.19, 0.33, 8.8, 9.4, 9.9], "r²SCAN+rVV10": [0.18, 0.35, 8.6, 9.3, 9.7], "optB88-vdW": [0.19, 0.31, 9.0, 9.6, 10.0], "RPBE": [0.49, 0.49, 7.0, 8.0, 8.7], "bonds_at_the_saddle": "Mo–Cl 3.65 Å", "log10_prefactor": 12.4}, {"step": "MoOCl3* → MoOCl3(g)", "times": "2/3", "rev-vdW-DF2": [3.24, 3.24, -13.8, -8.0, -3.9], "r²SCAN+rVV10": [3.25, 3.25, -13.9, -8.0, -4.0], "optB88-vdW": [3.18, 3.18, -13.2, -7.4, -3.4], "RPBE": [1.2, 1.2, 8.0, 10.0, 11.4], "log10_prefactor": 20.5}, {"step": "MoO* → Mo(s) + O*, as at a kink, with no saddle by assumption", "times": "1/3", "values": "as above"}]}, "by_thermodynamics": {"about": "Each reactant's most favourable overall reaction by itself or with the film, whatever its rate, among the calculated solids and this network's gases, by rev-vdW-DF2's free energy at 300 °C.", "MoO2Cl2": {"reaction": "Mo3Si(s) + MoO2Cl2(g) → MoCl2(s) + SiO2(s) + 3 Mo(s)", "electronic energy, and free energy at 200, 300 and 400 °C with each gas at 1 bar, in eV": {"rev-vdW-DF2": [-3.62, -2.4, -2.17, -1.94], "r²SCAN+rVV10": [-4.18, -2.96, -2.73, -2.5], "optB88-vdW": [-4.03, -2.81, -2.58, -2.35], "RPBE": [-2.01, -0.79, -0.56, -0.33]}, "agreement": "The functionals agree on the sign at 300 °C, where they differ by up to 2.17 eV, or 108% of its mean size."}, "SiHCl3": {"reaction": "5/16 Mo3Si(s) + SiHCl3(g) → 3/16 Mo5Si3(s) + 3/4 SiCl4(g) + 1/2 H2(g)", "electronic energy, and free energy at 200, 300 and 400 °C with each gas at 1 bar, in eV": {"rev-vdW-DF2": [-0.18, -0.26, -0.27, -0.28], "r²SCAN+rVV10": [-0.19, -0.27, -0.28, -0.29], "optB88-vdW": [-0.14, -0.21, -0.22, -0.23], "RPBE": [-0.11, -0.18, -0.2, -0.21]}, "agreement": "The functionals agree on the sign at 300 °C, where they differ by up to 0.08 eV, or 33% of its mean size."}, "H2": "none"}, "decomposition_in_the_gas": {"method": "Single points in Gaussian bases in our DFT code, on PBE0-D3(BJ) structures, for the single steps that a search with the learned potential OrbMol-v2 found likeliest. Saddles have transition-state theory's rates, and bonds that break without one a ceiling, from rejoining at every collision. The rates are for 10 Pa of the vapour in 100 Pa of N2, and are forward ones alone, so less is lost where the products rejoin. Surfaces, chains and routes of several steps aren't counted, and can be far faster. Against 5 measured rates of silanes' and aluminium alkyls' eliminations at high pressure, the rates were off by a mean factor of 18.1 in ωB97M-V, 19.8 in PBE0-D3(BJ) and 86.0 in r²SCAN-D4. As free-energy barriers, in ωB97M-V, 8 differences between them of over 0.2 eV (0.68 on average) were 29% off, and 100% had the right sign. So ωB97M-V missed our pass mark (tenfold, with differences under 50% off and 85% right in sign). No transition metal's rate was checked, nor the slowing at low pressure. These rates aren't in the simulation.", "MoO2Cl2": {"fastest_at_400_°C": "MoO2Cl2 → MoO2Cl + Cl", "log10 of a ceiling on the calculated channels' forward rate per second at 200, 300 and 400 °C": {"ωB97M-V": [-27.8, -20.4, -15.4], "PBE0-D3(BJ)": [-28.8, -21.3, -16.1], "r²SCAN-D4": [-30.6, -22.7, -17.2], "ωB97M(2)": [-29.0, -21.4, -16.2], "CCSD(T)": [-27.8, -20.5, -15.4]}}, "SiHCl3": {"fastest_at_400_°C": "SiHCl3 → SiCl2 + HCl", "log10 of the calculated channels' forward rate per second at 200, 300 and 400 °C": {"ωB97M-V": [-18.0, -12.5, -8.6], "PBE0-D3(BJ)": [-16.2, -11.0, -7.4], "r²SCAN-D4": [-15.6, -10.5, -7.0], "ωB97M(2)": [-18.8, -13.1, -9.2], "CCSD(T)": [-18.4, -12.8, -8.9]}}, "H2": {"fastest_at_400_°C": "H2 → 2 H", "log10 of a ceiling on the calculated channels' forward rate per second at 200, 300 and 400 °C": {"ωB97M-V": [-39.8, -31.6, -25.8], "PBE0-D3(BJ)": [-38.0, -30.1, -24.5], "r²SCAN-D4": [-39.4, -31.3, -25.6], "ωB97M(2)": [-39.8, -31.6, -25.8], "CCSD(T)": [-40.2, -31.9, -26.1]}}}}, "simulated_growth": {"about": "Simulated every 25 °C. Growth is the metal's atoms a nm² in the last cycle, and counts from 0.15. It's unlimited, as in chemical vapour deposition, if it's over 30 or if a dose of the precursor by itself still deposits over a quarter as much after 200 to 1,900 s of it, on the shared steps, which lack any traps or routes that this cycle's add. That deposit may then still be changing, by tenfold or more. What one reactant deposits otherwise is named at about that share, and etching is a net loss of the metal. Such rates assume an endless supply of gas. Self-limited growth needn't be saturated, since the cycle may clear the residues that stop a reactant by itself. A window is where growth is self-limited, the metal's share of the deposit is within 9 at.% of the film's, the precursor doesn't go on depositing with its residues, and no foreign solid is named. One is named only if it's favoured at the end of every dose (in unlimited growth, of the precursor's), among the elements and the incomplete set of compounds, nearly all binary, that were calculated. The face also has to hold over one atom a nm² of each of its foreign elements, even if only in whole ligands, so a solid may be favoured within a window too. Of several, the one that gains most for each of its atoms is named, though another may be more stable. All four functionals put every checked deposition from a halide, a carbonyl or RuO4 too far uphill, by about half of its enthalpy's mean size, so a lack of growth, or etching, may be false even where they agree.", "doubt": "SiO leaves as fast as its vapour pressure in the model allows at 550 to 650 °C in rev-vdW-DF2; 550 to 650 °C in optB88-vdW; 425 to 500 °C in RPBE. That rate is an upper bound, and the pressure can be several powers of ten off, so any etching, onset or end of growth there is unsure. At 275 to 375 °C in rev-vdW-DF2; 350 °C in optB88-vdW the cycles don't settle, but swing, and their mean is given. Such swings need the model's uniform layer, and may not be real. In rev-vdW-DF2 at 300 to 400 °C a dose converts or removes nearly all of the main solid in the one layer within reach, so with a deeper reach it might go on. Near or below the simulated amounts of O*, DFT's layers rebuild the face or react, so their saturation is unsure, and a real face may go on reacting.", "rev-vdW-DF2": {"°C": [100, 150, 200, 250, 300, 350, 400], "Mo in a cycle": [0, 0.02, 0.25, 0.59, 1.4, 2.5, 5.3], "Si in a cycle": [0.068, 0.015, 0.087, 0.21, 0.97, 4.4, 10], "Mo from the precursor alone": [0.0071, 0, 0, 0, -0.01, 0, 0], "still_changing_in_the_last_cycle": "125 °C", "where_the_layer_swings_from_cycle_to_cycle_so_that_the_last_ones'_mean_is_given": "275 to 375 °C", "at_175_°C_where_the_cycles_give_no_growth": {"left_on_each_nm2": {"O*": 13, "SiO*": 2.9, "SiCl3*": 1.1, "SiCl2OH*": 0.45}}}, "r²SCAN+rVV10": {"outcomes": {"50 to 175 °C": "no growth of Mo3Si, with solid SiO2 favoured", "200 to 250 °C": "self-limited growth, with solid SiO2 favoured", "275 °C": "no growth of Mo3Si, with solid SiO2 favoured", "300 to 375 °C": "self-limited growth, off the film's composition, with solid SiO2 favoured", "400 to 425 °C": "self-limited growth, off the film's composition, with solid SiO2 favoured; a dose converts or removes nearly all of the main solid within reach, so the amounts may depend on that assumed depth", "450 to 500 °C": "self-limited growth, off the film's composition, with solid SiO2 favoured", "525 °C": "self-limited growth, off the film's composition, with solid SiO2 favoured; a dose converts or removes nearly all of the main solid within reach, so the amounts may depend on that assumed depth", "550 to 650 °C": "self-limited growth, off the film's composition; a dose converts or removes nearly all of the main solid within reach, so the amounts may depend on that assumed depth"}, "°C": [100, 150, 200, 250, 300, 350, 400], "Mo in a cycle": [0.012, 0.011, 0.2, 0.22, 0.24, 0.77, 2.5], "Si in a cycle": [0.032, 0.041, 0.081, 0.078, 0.48, 0.88, 4.7], "Mo from the precursor alone": [0, 0.028, 0, 0, 0, 0, 0], "still_changing_in_the_last_cycle": "50 and 100 °C", "where_the_layer_swings_from_cycle_to_cycle_so_that_the_last_ones'_mean_is_given": "375 to 425 °C", "at_175_°C_where_the_cycles_give_no_growth": {"left_on_each_nm2": {"O*": 14, "SiO*": 5.8}, "most_limiting_step": "MoO2* → MoO* + O*, in the dose and purge of MoO2Cl2. Its barrier on the bare face is 1.28 eV. Made ten times faster both ways, it raises the growth a few cycles later from 0.0074 to 0.024, the most of 18 tried that pile up no residue. Over the last 20 of 200 more cycles the mean growth is 0.31 with that haste, and 0.0075 without."}}, "optB88-vdW": {"outcomes": {"50 to 150 °C": "no growth of Mo3Si, with solid SiO2 favoured", "175 to 325 °C": "self-limited growth, with solid SiO2 favoured", "350 to 575 °C": "self-limited growth, off the film's composition, with solid SiO2 favoured; a dose converts or removes nearly all of the main solid within reach, so the amounts may depend on that assumed depth", "600 to 650 °C": "self-limited growth, off the film's composition; a dose converts or removes nearly all of the main solid within reach, so the amounts may depend on that assumed depth"}, "°C": [100, 150, 200, 250, 300, 350, 400], "Mo in a cycle": [0, 0.055, 0.25, 0.38, 0.46, 0.54, 1.0], "Si in a cycle": [0, 0.031, 0.084, 0.13, 0.15, 0.31, 0.62], "Mo from the precursor alone": [0.008, 0, 0, 0, 0, 0, 0], "where_the_layer_swings_from_cycle_to_cycle_so_that_the_last_ones'_mean_is_given": "350 and 425 °C", "at_150_°C_where_the_cycles_give_no_growth": {"left_on_each_nm2": {"O*": 13, "SiCl3*": 2.6, "SiO*": 0.39, "SiCl2OH*": 0.32}, "most_limiting_step": "MoO2* → MoO* + O*, in the dose and purge of MoO2Cl2. Its barrier on the bare face is 1.21 eV. Made ten times faster both ways, it raises the growth a few cycles later from 0.055 to 0.17, the most of 19 tried that pile up no residue. Over the last 20 of 200 more cycles the mean growth is 0.16 with that haste, and 0.055 without."}}, "RPBE": {"outcomes": {"50 to 350 °C": "no growth of Mo3Si, with solid SiO2 favoured", "375 °C": "etching, with solid SiO2 favoured", "400 to 425 °C": "etching", "450 to 475 °C": "etching; a dose converts or removes nearly all of the main solid within reach, so the amounts may depend on that assumed depth", "500 to 550 °C": "etching", "575 to 650 °C": "etching; a dose converts or removes nearly all of the main solid within reach, so the amounts may depend on that assumed depth"}, "°C": [100, 150, 200, 250, 300, 350, 400], "Mo in a cycle": [0, -0.016, -0.01, 0, 0.058, -0.12, -0.6], "Si in a cycle": [0.01, -0.0054, 0, 0, 0.04, -0.039, -0.2], "Mo from the precursor alone": [0, 0, 0, 0, 0, 0, -0.032], "still_changing_in_the_last_cycle": "125 °C", "at_350_°C_where_the_cycles_give_no_growth": {"left_on_each_nm2": {"O*": 1.6, "Si*": 0.52, "SiO*": 0.44, "MoO2*": 0.12}}}, "rev-vdW-DF2, if every adsorbate crowds every other": {"50 to 275 °C": "no growth of Mo3Si, with solid SiO2 favoured", "300 to 425 °C": "self-limited growth, off the film's composition, with solid SiO2 favoured", "450 to 575 °C": "self-limited growth, off the film's composition", "600 to 625 °C": "self-limited growth; a dose converts or removes nearly all of the main solid within reach, so the amounts may depend on that assumed depth", "650 °C": "self-limited growth, off the film's composition; a dose converts or removes nearly all of the main solid within reach, so the amounts may depend on that assumed depth"}, "rev-vdW-DF2, if a metal atom can join or leave the film with one halogen, as at a kink": {"50 to 125 °C": "no growth of Mo3Si, with solid SiO2 favoured", "150 to 250 °C": "self-limited growth, with solid SiO2 favoured", "275 °C": "self-limited growth, off the film's composition, with solid SiO2 favoured", "300 to 475 °C": "self-limited growth, off the film's composition, with solid SiO2 favoured; a dose converts or removes nearly all of the main solid within reach, so the amounts may depend on that assumed depth", "500 to 650 °C": "self-limited growth, off the film's composition; a dose converts or removes nearly all of the main solid within reach, so the amounts may depend on that assumed depth"}}, "one_simulated_cycle": {"about": "The mean of the last 30 of the 100 cycles, which swing, of rev-vdW-DF2's simulation at 300 °C, on each nm². Only the largest amounts are given.", "doses": [{"dose": "MoO2Cl2", "gases_given_off_less_taken_up": {"MoO2Cl2(g)": -1.8, "MoOCl3(g)": 0.37, "SiCl4(g)": 0.02}, "left_after_its_purge": {"O*": 14, "SiO*": 1.9, "SiCl3*": 0.77}, "change_in_solids": {"Mo3Si(s)": 2.0, "Mo5Si3(s)": -0.86, "MoSi2(s)": -0.38, "Mo(s)": 0.069}}, {"dose": "SiHCl3", "gases_given_off_less_taken_up": {"SiHCl3(g)": -38, "SiCl4(g)": 19, "H2(g)": 19, "SiCl2(g)": 16, "HCl(g)": 0.27, "SiCl3OH(g)": 0.13}, "left_after_its_purge": {"O*": 14, "SiCl3*": 2.0, "SiO*": 1.9}, "change_in_solids": {"Mo3Si(s)": -1.3, "Mo5Si3(s)": 0.74, "Mo(s)": 0.066, "MoSi2(s)": 0.063}}, {"dose": "H2", "gases_given_off_less_taken_up": {"H2(g)": -4.0, "H2O(g)": 2.3, "HCl(g)": 1.9, "SiHCl3(g)": 0.72, "SiCl3OH(g)": 0.68}, "left_after_its_purge": {"O*": 12, "SiO*": 0.94, "Si*": 0.41}, "change_in_solids": {"Mo3Si(s)": -0.65, "MoSi2(s)": 0.47, "Mo5Si3(s)": 0.32, "Mo(s)": -0.14}}]}, "simulated_window_up_to_400_°C": {"rev-vdW-DF2": "none", "r²SCAN+rVV10": "none", "optB88-vdW": "none", "RPBE": "none", "agreement": "No functional has one.", "rev-vdW-DF2, if every adsorbate crowds every other": "none", "rev-vdW-DF2, if a metal atom can join or leave the film with one halogen, as at a kink": "none", "self-limited growth, without the window's other conditions": {"rev-vdW-DF2": "200 to 400 °C", "r²SCAN+rVV10": "200 to 250 and 300 to 400 °C", "optB88-vdW": "175 to 400 °C", "RPBE": "none"}}}